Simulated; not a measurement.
{"formula": "SrSnSe2", "space_group": "P4/mmm", "property": "electronic permittivity and Born charges", "method": {"name": "HSE06 perturbation theory, with the ions held, on the structure from r²SCAN+rVV10", "program": "dft", "known_error": "In our tests of HSE06 on 19 crystals without moments, the electronic permittivity was typically 2% from the measured one, and at worst 35% too low."}, "notes": ["The indices and the reflectance, at normal incidence, hold well below the gap and above the vibrations, and the polarisability is by Clausius and Mossotti's relation. A single permittivity is a mean over directions, and the single index and the reflectance follow from the mean electronic permittivity. The principal indices are listed lowest first, and the birefringence is their spread.", "Tensors have x along a and y in the plane of a and b, and a Born tensor is that of the atom at its site's listed position, with a row for each direction of the field. An element's sites are numbered in the structure's order.", "The remaining notes are on the crystal's structure and ground state.", "With spin–orbit coupling a gap in r²SCAN+rVV10 is usually too narrow, so it needn't be nearer the real one than the gap without."], "caution": "Some of these results are doubtful; see the notes after them.", "values": {"electronic_permittivity": 15.3, "refractive_index": 3.91, "principal_refractive_indices": [3.8, 3.96, 3.96], "birefringence": 0.159, "reflectance_below_the_gap": 0.351, "electronic_polarisability_Å3_per_formula_unit": 22.6, "electronic_permittivity_tensor": [[15.7, 0, 0], [0, 15.7, 0], [0, 0, 14.4]], "born_charges_e": [{"site": "Sr", "mean": 1.98, "tensor": [[2.08, 0, 0], [0, 2.08, 0], [0, 0, 1.77]]}, {"site": "Sn", "mean": 5.72, "tensor": [[5.67, 0, 0], [0, 5.67, 0], [0, 0, 5.82]]}, {"site": "Se1", "mean": -4.42, "tensor": [[-5.78, 0, 0], [0, -5.78, 0], [0, 0, -1.7]]}, {"site": "Se2", "mean": -3.28, "tensor": [[-1.97, 0, 0], [0, -1.97, 0], [0, 0, -5.89]]}]}, "structure": {"cell": {"a": 4.33, "c": 6.123}, "sites": [["Sr", "1a", 0, 0, 0], ["Sn", "1d", 0.5, 0.5, 0.5], ["Se", "1b", 0, 0, 0.5], ["Se", "1c", 0.5, 0.5, 0]], "relaxed_in": "r²SCAN+rVV10", "starting_structure": "a calculated one, made by putting other elements into a structure from the Materials Project or the Crystallography Open Database and relaxing it with the learned potential PET-OMat"}, "ground_state": {"method": "r²SCAN+rVV10", "program": "dft", "energy_above_hull_meV_per_atom": 29, "magnetic_order": "none"}, "notes_on_the_results": {"notes": ["Where the gap without exact exchange is narrow or closed, as it is here, HSE06's electronic permittivity can be far off.", "Spin–orbit coupling closes the gap in r²SCAN+rVV10, so these values, which leave it out, may be far off.", "The structure's stability wasn't tested in HSE06. In r²SCAN+rVV10 a vibration at Γ is imaginary, at 80i cm⁻¹.", "The remaining notes are on the crystal's structure and ground state.", "Another structure of this formula, one from Alexandria in space group Cm, lies 11 meV per atom below the crystal.", "In r²SCAN+rVV10, a gap as narrow as this crystal's is often half the real one, or less."]}, "run_times": {"this_property": ["HSE06 single point (4 atoms, 64 k-points): 4 s on 16 vCPUs (AMD EPYC).", "HSE06 DFPT permittivity and Born charges with their ground state (4 atoms, 64 k-points, 672-point non-uniform k-mesh for the field's response in a reduced basis, 3×3×3 k-mesh for the exact exchange in that response): 7.6 min on 32 vCPUs (Intel Xeon).", "Together these used 4.1 vCPU-hours."]}}